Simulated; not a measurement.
{"formula": "Sc5Pd4Si6", "space_group": "Immm", "property": "Bader charges", "method": {"name": "r²SCAN, with Bader's analysis of the density", "program": "our DFT code", "known_error": "In our tests on over 100 crystals, our DFT code's and VASP's mean charges of an element differed by 0.01 e in the median, and by about 0.3 e at most, in perchlorates, where our DFT code's match a calculation with all the electrons."}, "notes": ["Sites are numbered by element in the order of the structure's list, and are given only where an element's atoms differ by 0.05 e or more.", "A Bader charge is not an oxidation state: in a salt it's usually smaller, and in an alloy it also counts how the atoms share the space.", "Our own script averages the atoms' charges, and gives any maximum of the density on a bond between two like atoms of a non-metal or metalloid to those atoms.", "Electrons between the atoms, as in an electride, count as an atom's unless the density has a maximum there."], "values": {"mean_charges_e": {"Sc": 1.58, "Pd": -1.04, "Si": -0.62}, "charges_of_unlike_sites_e": {"Si1": -0.89, "Si2": -0.49}, "mean_basin_volumes_Å3": {"Sc": 11.1, "Pd": 20.5, "Si": 18.6}}, "structure": {"cell": {"a": 3.983, "b": 9.466, "c": 13.207}, "sites": [["Sc", "2a", 0, 0, 0], ["Sc", "4h", 0, 0.1714, 0.5], ["Sc", "4i", 0, 0, 0.2724], ["Pd", "8l", 0, 0.2674, 0.1687], ["Si", "4j", 0.5, 0, 0.4114], ["Si", "8l", 0, 0.3761, 0.3532]], "relaxed_in": "r²SCAN", "starting_structure": "a measured one from the Crystallography Open Database"}, "ground_state": {"method": "r²SCAN", "program": "our DFT code", "energy_above_hull_meV_per_atom": 0, "magnetic_order": "none"}, "run_times": {"this_property": ["Our DFT code, r²SCAN single point with Bader charges (15 atoms, 432 k-points): 16 s on 16 vCPUs (AMD EPYC)."]}}